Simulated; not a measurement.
{"property": "hyperfine couplings of a paramagnetic defect, as ESR and ENDOR would see them", "host": "α-Al₂O₃", "formula": "Al2O3", "defect": "Cl on a site of O next to Zn on a site of Al", "symbol": "Cl_O–Zn_Al", "charge": 1, "spin_S": "1/2", "method": "Every coupling is calculated by DFT, and not measured, in the plane-wave PAW program VASP 6.6.1 (a patched build), with the tensors as in Szász, Hornos, Marsman and Gali (Phys. Rev. B 88, 075202). Each is under its method's name: the screened hybrid HSE06; DD-PBE0, an unscreened hybrid with a share of 1/ε∞ = 0.322 of exact exchange (with ε∞ from r²SCAN in our DFT code); the meta-GGA r²SCAN; or the GGA PBEsol. With less exact exchange a trapped carrier tends to spread further. The cell has 190 sites, on r²SCAN's lattice from our DFT code, with the Γ point alone, a cutoff of 400 eV and the PAW files Al_GW, Cl_GW, O and Zn_GW. The starting structure and the spin came from an earlier search over sites, shapes and spins, in r²SCAN and HSE06 in our DFT code. HSE06 relaxed it at that spin, aiming at forces under 0.05 eV/Å. Each method was then made self-consistent at that one structure and spin, from HSE06's orbitals. The contact term includes VASP's perturbative term for the core's polarisation at O, which VASP finds with a GGA's potential in every method. It leaves out the frozen core's polarisation at Al, Cl and Zn. The calculation is scalar-relativistic, with no spin–orbit coupling, and so has no g shift and no orbital term. It has no vibrations either. Nuclear spins, moments and abundances are from EasySpin's table, after Stone (IAEA INDC(NDS)-0658 and 0650). For Zn the quadrupole moment is from Stone's later table (INDC(NDS)-0833).", "lab_check": "For nuclei other than transition-metal guests' own, the method passed its check against 73 measured couplings of 45 centres: HSE06's median error in a coupling's size was 7%, with 65 within 30%. DD-PBE0's was 7%, r²SCAN's 10% and PBEsol's 19%. HSE06's median error in 16 measured quadrupole couplings' sizes was 8%, and 58 of 71 centres had the point group of their source's model. Signs weren't checked, and many of the measured values were read from abstracts or from others' tables. Another 8 measured centres have no finished calculation.", "known_error": "In tests in HSE06 on a few centres, the largest coupling of the atom with the most spin changed by up to 7% in a cell twice as large (5 centres, in SiC, AlN, Si₃N₄ and HfO₂), by up to 3% with a higher cutoff and finer grids (9 centres), and by under 1% when relaxed further (10). In the first two of those tests, weaker couplings changed by up to 11% and 6%. All of those were at the Γ point. For five more centres in smaller cells of InGaZnO₄, In₂O₃ and ZnO, three of them at a mean-value point, the higher cutoff and finer grids changed none by over 4%. In narrower gaps the spin reaches further, and the errors are larger: for Se⁺ in Si, in PBEsol, 512 sites on a mesh changed the nearest Si's coupling by about 20%, and a weaker one by over a factor of two. Each PAW file was tested on a few small radicals or free ions, against all-electron X2C in PySCF in the same functional, with the coupling's operator by our own code. Each isotope below has VASP's error in a for the worst test with s-like spin, and for the worst with pure p or d spin, whose a comes from polarisation alone, where there was such a test. Those errors are percentages of the all-electron HSE06 value, and a positive one lies on the side away from zero. With p or d spin, much of r²SCAN's and PBEsol's difference from HSE06 in a is this error in the core's treatment, so b and the atoms' spins compare the functionals more fairly. The field gradients weren't tested in that way. Quadrupole couplings of B, Zn, Ga, Ge and In may be somewhat off. Searching 61 defects again, with three times the random moves, found a lower state at 7 of their 183 stable charges (4%).", "definitions": "Couplings are for H = S·A·I, with the state's whole spin S, and include the sign of the isotope's magnetic moment. The isotropic part a is the contact term. The axial part b is half of the dipolar principal value of largest size, so an axial tensor has a + 2b along its axis and a − b across it. At g = 2, 28.0 MHz splits a line by 1 mT. Vzz is the electric field gradient's principal value of largest size, and η is |Vxx − Vyy|/|Vzz|. In the methods other than HSE06, b and Vzz are from the principal values whose axes lie nearest to HSE06's. An atom's spin is the net spin, in electrons, of all the space that is nearer to it than to any other atom, so a vacancy's is shared among its neighbours. The parts by angular momentum are those within its PAW sphere, which misses much of a diffuse orbital and can take in some of a neighbour's. Places are in Å from the defect's middle. They and the axes are in the Cartesian frame of the primitive cell below. A small v is a vacancy.", "notes": ["The quadrupole coupling of Al may be somewhat too small, through its PAW file."], "structure_in_HSE06": {"in_words": "One Zn lies 0.63 Å from a 6-fold site of Al, with 3 O at 1.84 to 1.90 Å and 1 Cl at 2.41 Å. One Cl lies on a 4-fold site of O, with 3 Al at 2.14 to 2.25 Å, 1 Zn at 2.41 Å and 6 O at 2.63 to 2.75 Å. Those two atoms are 2.41 Å apart.", "atoms_as_element_x_y_z_spin": ["Zn 0.75 -0.06 0.94 0.00", "Cl -0.75 0.06 -0.94 0.01", "O 2.58 -0.08 1.15 0.01", "O -0.33 -1.56 1.24 0.00", "O -0.05 1.65 1.19 0.01", "Al -1.79 1.60 -2.00 0.00", "Al -1.80 -1.60 -0.01 0.00", "Al 0.88 -0.01 -2.48 -0.01", "O 1.54 -1.22 -1.14 0.02", "O 1.54 1.45 -1.25 0.74"]}, "spin_on_all_atoms_by_element": {"HSE06": {"Al": -0.02, "Cl": 0.01, "O": 1.01, "Zn": 0.0}, "DD-PBE0": {"Al": -0.02, "Cl": 0.01, "O": 1.01, "Zn": 0.0}, "r²SCAN": {"Al": -0.02, "Cl": 0.01, "O": 1.0, "Zn": 0.01}, "PBEsol": {"Al": -0.01, "Cl": 0.01, "O": 0.99, "Zn": 0.01}}, "isotopes": {"³⁵Cl": {"I": "3/2", "γ/2π_MHz/T": 4.177, "Q_barn": -0.0817, "natural_abundance_percent": 75.78, "tests_on_radicals": {"with s-like spin": {"all_electron_a_in_HSE06_MHz": 75.1, "VASP's_error_percent": {"HSE06": 2, "r²SCAN": -10, "PBEsol": 9}}, "with pure p spin": {"all_electron_a_in_HSE06_MHz": -17.0, "VASP's_error_percent": {"HSE06": -28, "r²SCAN": 82, "PBEsol": -97}}, "VASP's_error_in_b_in_HSE06_percent": 0}}, "⁶⁷Zn": {"I": "5/2", "γ/2π_MHz/T": 2.669, "Q_barn": 0.122, "natural_abundance_percent": 4.1, "tests_on_radicals": {"with s-like spin": {"all_electron_a_in_HSE06_MHz": 577, "VASP's_error_percent": {"HSE06": -2, "r²SCAN": -1, "PBEsol": 0}}, "VASP's_error_in_b_in_HSE06_percent": 3}}, "¹⁷O": {"I": "5/2", "γ/2π_MHz/T": -5.774, "Q_barn": -0.0256, "natural_abundance_percent": 0.038, "tests_on_radicals": {"with s-like spin": {"all_electron_a_in_HSE06_MHz": -275, "VASP's_error_percent": {"HSE06": 3, "r²SCAN": 15, "PBEsol": 6}}, "with pure p spin": {"all_electron_a_in_HSE06_MHz": -58.8, "VASP's_error_percent": {"HSE06": 5, "r²SCAN": 69, "PBEsol": 19}}, "VASP's_error_in_b_in_HSE06_percent": 2}}, "²⁷Al": {"I": "5/2", "γ/2π_MHz/T": 11.103, "Q_barn": 0.1466, "natural_abundance_percent": 100.0, "tests_on_radicals": {"with s-like spin": {"all_electron_a_in_HSE06_MHz": 640, "VASP's_error_percent": {"HSE06": -1, "r²SCAN": -5, "PBEsol": 0}}, "with pure p spin": {"all_electron_a_in_HSE06_MHz": -118, "VASP's_error_percent": {"HSE06": 4, "r²SCAN": 11, "PBEsol": -4}}, "VASP's_error_in_b_in_HSE06_percent": 0}}}, "about_the_shells": "No symmetry was imposed on the runs. The approximate point group has those of the crystal's operations that keep the nearby atoms within 0.07 Å (0.2 Å in a flexible network, if its bonds match), and the main spins and their couplings within 15%, in HSE06 or on a mesh if one was run. Spins and tensors are averaged over it, since the supercell and its k-point often have less symmetry than the defect. Where they split like nuclei by more than that, the group found is too low. A shell is the nuclei of one element that lie about as far from the defect's middle and whose principal values match within about 5% of the largest, by symmetry or by chance. Its values are their mean, and its place, neighbours and axis are those of one of them. Only the defect's own atoms, those with the most spin and the most strongly coupled are given, and none that lies nearly as close to the defect's image in the next cell. The values are for one frozen structure, whose spin can be gathered on fewer atoms than ESR finds. A real centre that hops or tunnels between like distortions shows their average, and one on another of the host's sites may differ.", "approximate_point_group": "C1", "shells": [{"nucleus": "³⁵Cl", "count": 1, "role": "the defect's own", "place_Å": "-0.75 0.06 -0.94", "from_the_nearest_atom_with_the_most_spin_Å": 2.7, "neighbours": "3 Al at 2.14 to 2.25 Å and 1 Zn at 2.41 Å", "spin_on_each_atom": {"HSE06": 0.008, "DD-PBE0": 0.007, "r²SCAN": 0.008, "PBEsol": 0.009}, "spin_in_its_sphere_in_HSE06": {"p": 0.007}, "isotropic_a_MHz": {"HSE06": 0.92, "DD-PBE0": 1.13, "r²SCAN": 0.41, "PBEsol": -0.32}, "axial_b_MHz": {"HSE06": 2.17, "DD-PBE0": 2.04, "r²SCAN": 2.19, "PBEsol": 2.41}, "principal_values_in_HSE06_MHz": [5.26, -1.27, -1.23], "axis_of_b_in_HSE06": "0.84 0.51 0.20", "quadrupole_coupling_eQVzz/h_MHz": {"HSE06": 12.8, "DD-PBE0": 12.8, "r²SCAN": 12.2, "PBEsol": 11.9}, "η_in_HSE06": 0.91}, {"nucleus": "⁶⁷Zn", "count": 1, "role": "the defect's own", "place_Å": "0.75 -0.06 0.94", "from_the_nearest_atom_with_the_most_spin_Å": 2.77, "neighbours": "3 O at 1.84 to 1.90 Å and 1 Cl at 2.41 Å", "spin_on_each_atom": {"HSE06": 0.003, "DD-PBE0": 0.003, "r²SCAN": 0.006, "PBEsol": 0.009}, "spin_in_its_sphere_in_HSE06": {"s": -0.001, "p": -0.001, "d": 0.005}, "isotropic_a_MHz": {"HSE06": -2.94, "DD-PBE0": -3.13, "r²SCAN": -2.92, "PBEsol": -1.7}, "axial_b_MHz": {"HSE06": 0.59, "DD-PBE0": 0.55, "r²SCAN": 0.85, "PBEsol": 1.05}, "principal_values_in_HSE06_MHz": [-3.99, -3.06, -1.77], "axis_of_b_in_HSE06": "-0.30 -0.60 0.74", "quadrupole_coupling_eQVzz/h_MHz": {"HSE06": 43.7, "DD-PBE0": 44.0, "r²SCAN": 43.3, "PBEsol": 42.5}, "η_in_HSE06": 0.25}, {"nucleus": "¹⁷O", "count": 1, "role": "the one with the most spin in HSE06", "place_Å": "1.54 1.45 -1.25", "neighbours": "3 Al at 1.87 to 2.03 Å", "spin_on_each_atom": {"HSE06": 0.741, "DD-PBE0": 0.783, "r²SCAN": 0.66, "PBEsol": 0.552}, "spin_in_its_sphere_in_HSE06": {"s": 0.012, "p": 0.612}, "isotropic_a_MHz": {"HSE06": -52.6, "DD-PBE0": -59.1, "r²SCAN": -89.3, "PBEsol": -27.1}, "core's_part_of_a_in_HSE06_MHz": 97.8, "axial_b_MHz": {"HSE06": -116, "DD-PBE0": -122, "r²SCAN": -104, "PBEsol": -85.6}, "principal_values_in_HSE06_MHz": [-284, 63.5, 63.1], "axis_of_b_in_HSE06": "0.01 -0.66 0.75", "quadrupole_coupling_eQVzz/h_MHz": {"HSE06": -12.0, "DD-PBE0": -12.9, "r²SCAN": -10.3, "PBEsol": -7.85}, "η_in_HSE06": 0.27}, {"nucleus": "¹⁷O", "count": 1, "place_Å": "2.38 2.64 -3.15", "from_the_nearest_atom_with_the_most_spin_Å": 2.39, "neighbours": "4 Al at 1.88 to 2.05 Å", "spin_on_each_atom": {"HSE06": 0.18, "DD-PBE0": 0.157, "r²SCAN": 0.198, "PBEsol": 0.208}, "spin_in_its_sphere_in_HSE06": {"s": 0.005, "p": 0.159}, "isotropic_a_MHz": {"HSE06": -28.8, "DD-PBE0": -30.6, "r²SCAN": -35.6, "PBEsol": -17.5}, "core's_part_of_a_in_HSE06_MHz": 26.0, "axial_b_MHz": {"HSE06": -31.2, "DD-PBE0": -27.8, "r²SCAN": -33.7, "PBEsol": -33.6}, "principal_values_in_HSE06_MHz": [-91.2, 2.46, 2.31], "axis_of_b_in_HSE06": "-0.44 -0.46 0.77", "quadrupole_coupling_eQVzz/h_MHz": {"HSE06": -1.34, "DD-PBE0": -1.11, "r²SCAN": -1.54, "PBEsol": -1.61}, "η_in_HSE06": 0.86}, {"nucleus": "²⁷Al", "count": 1, "place_Å": "3.28 1.40 -1.91", "from_the_nearest_atom_with_the_most_spin_Å": 1.87, "neighbours": "6 O at 1.82 to 2.01 Å", "spin_on_each_atom": {"HSE06": -0.009, "DD-PBE0": -0.009, "r²SCAN": -0.008, "PBEsol": -0.005}, "spin_in_its_sphere_in_HSE06": {"s": -0.003, "p": -0.005, "d": -0.001}, "isotropic_a_MHz": {"HSE06": -26.7, "DD-PBE0": -27.6, "r²SCAN": -23.6, "PBEsol": -19.7}, "axial_b_MHz": {"HSE06": 1.1, "DD-PBE0": 1.18, "r²SCAN": 0.81, "PBEsol": 0.65}, "principal_values_in_HSE06_MHz": [-28.1, -27.4, -24.5], "axis_of_b_in_HSE06": "0.88 0.08 -0.48", "quadrupole_coupling_eQVzz/h_MHz": {"HSE06": -2.99, "DD-PBE0": -3.05, "r²SCAN": -2.88, "PBEsol": -3.11}, "η_in_HSE06": 0.72}, {"nucleus": "²⁷Al", "count": 1, "place_Å": "0.71 2.83 -0.13", "from_the_nearest_atom_with_the_most_spin_Å": 1.96, "neighbours": "6 O at 1.85 to 1.96 Å", "spin_on_each_atom": {"HSE06": -0.005, "DD-PBE0": -0.005, "r²SCAN": -0.005, "PBEsol": -0.003}, "spin_in_its_sphere_in_HSE06": {"s": -0.002, "p": -0.003, "d": -0.001}, "isotropic_a_MHz": {"HSE06": -14.8, "DD-PBE0": -15.4, "r²SCAN": -14.5, "PBEsol": -12.5}, "axial_b_MHz": {"HSE06": 0.93, "DD-PBE0": 0.96, "r²SCAN": 0.74, "PBEsol": 0.68}, "principal_values_in_HSE06_MHz": [-15.8, -15.7, -13.0], "axis_of_b_in_HSE06": "-0.46 0.65 0.61", "quadrupole_coupling_eQVzz/h_MHz": {"HSE06": 4.62, "DD-PBE0": 4.85, "r²SCAN": 4.04, "PBEsol": 3.59}, "η_in_HSE06": 0.74}, {"nucleus": "¹⁷O", "count": 1, "place_Å": "1.54 -1.22 -1.14", "from_the_nearest_atom_with_the_most_spin_Å": 2.68, "neighbours": "3 Al at 1.82 to 1.92 Å", "spin_on_each_atom": {"HSE06": 0.024, "DD-PBE0": 0.021, "r²SCAN": 0.033, "PBEsol": 0.047}, "spin_in_its_sphere_in_HSE06": {"s": 0.001, "p": 0.022}, "isotropic_a_MHz": {"HSE06": -4.01, "DD-PBE0": -4.35, "r²SCAN": -5.65, "PBEsol": -3.79}, "core's_part_of_a_in_HSE06_MHz": 3.54, "axial_b_MHz": {"HSE06": -4.62, "DD-PBE0": -4.18, "r²SCAN": -5.98, "PBEsol": -7.65}, "principal_values_in_HSE06_MHz": [-13.2, 0.64, 0.57], "axis_of_b_in_HSE06": "-0.04 1.00 0.09", "quadrupole_coupling_eQVzz/h_MHz": {"HSE06": 3.18, "DD-PBE0": 3.19, "r²SCAN": 3.05, "PBEsol": 2.87}, "η_in_HSE06": 0.2}, {"nucleus": "²⁷Al", "count": 1, "place_Å": "0.88 -0.01 -2.48", "from_the_nearest_atom_with_the_most_spin_Å": 2.03, "neighbours": "5 O at 1.78 to 2.03 Å and 1 Cl at 2.25 Å", "spin_on_each_atom": {"HSE06": -0.005, "DD-PBE0": -0.006, "r²SCAN": -0.005, "PBEsol": -0.004}, "spin_in_its_sphere_in_HSE06": {"s": -0.001, "p": -0.003, "d": -0.001}, "isotropic_a_MHz": {"HSE06": -10.1, "DD-PBE0": -10.2, "r²SCAN": -9.66, "PBEsol": -9.29}, "axial_b_MHz": {"HSE06": 0.85, "DD-PBE0": 0.9, "r²SCAN": 0.67, "PBEsol": 0.55}, "principal_values_in_HSE06_MHz": [-11.1, -10.7, -8.36], "axis_of_b_in_HSE06": "0.40 0.76 0.51", "quadrupole_coupling_eQVzz/h_MHz": {"HSE06": 5.23, "DD-PBE0": 5.39, "r²SCAN": 4.77, "PBEsol": 4.58}, "η_in_HSE06": 0.98}], "agreement_between_methods": {"about": "Each is against HSE06. The overlap is 1 − Σ|s − s′|/Σ(|s| + |s′|) over all atoms, and is 1 where their spins are the same. The counts and the mean are over the shells above that have a principal value of 5 MHz or more in HSE06, and the mean is of the changes' sizes, in the principal value whose axis lies nearest to that of HSE06's largest.", "DD-PBE0": {"overlap_of_the_atoms'_spins": 0.96, "shells_with_the_same_sign_of_a": "7 of 7", "same_strongest_shell": true, "mean_change_in_the_largest_principal_value_percent": 4}, "r²SCAN": {"overlap_of_the_atoms'_spins": 0.92, "shells_with_the_same_sign_of_a": "7 of 7", "same_strongest_shell": true, "mean_change_in_the_largest_principal_value_percent": 12}, "PBEsol": {"overlap_of_the_atoms'_spins": 0.82, "shells_with_the_same_sign_of_a": "6 of 7", "same_strongest_shell": true, "mean_change_in_the_largest_principal_value_percent": 22}}, "host_crystal": {"space_group": "R-3c", "primitive_cell_Å": ["-4.7596 0.0000 0.0000", "2.3798 -4.1219 0.0000", "-2.3798 1.3740 4.3321"], "supercell_matrix": [[-2, -3, -1], [0, 2, -1], [3, 0, -1]], "nearest_image_Å": 12.7}, "run_times": ["a rough start in PBEsol or PBEsol+U, an HSE06 relaxation, and the couplings in HSE06 and then in the three other methods, in VASP (190 atoms): 3,393 s on 16 vCPUs (AMD EPYC)."]}